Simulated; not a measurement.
{"formula": "SrAl2S4", "space_group": "Cccm", "property": "elastic stiffness", "method": {"name": "r²SCAN, from the stresses under strains of about 1% with the atoms relaxed, at 0 K", "program": "dft", "known_error": "In our tests of r²SCAN on semiconductors and insulators without moments, the bulk modulus was typically 6% from the measured one (167 crystals), and the shear modulus 4%, mostly too high (57)."}, "notes": ["The constants are the independent ones, in Voigt's notation, with x along a and y in the plane of a and b.", "The first three moduli are a polycrystal's, as Hill's means of Reuss's and Voigt's bounds, and they give the sound speeds and the Debye temperature. The hydrostatic bulk modulus is a single crystal's, in the limit of zero pressure. The minimum conductivity is Cahill's estimate of what vibrations alone would carry in the same solid fully disordered, at high temperature, and isn't the crystal's.", "An elastically stable crystal can still have unstable vibrations.", "The remaining notes are on the crystal's structure and ground state.", "A real form can lie above another if it is made at high pressure or temperature. DFT can also misrank two forms, as r²SCAN puts rutile above anatase, and hcp Co above bcc.", "The gap in r²SCAN is typically 20 to 30% too narrow, by our tests."], "caution": "The crystal's structure or ground state is in some doubt; see the notes after the results.", "values": {"bulk_modulus_GPa": 40.2, "shear_modulus_GPa": 25.2, "young_modulus_GPa": 62.5, "poisson_ratio": 0.24, "elastically_stable": true, "elastic_constants_GPa": {"C11": 127, "C12": 20.6, "C13": 20.7, "C22": 61.2, "C23": 21.6, "C33": 64.2, "C44": 18.3, "C55": 23.3, "C66": 27.4}, "density_g_per_cm3": 2.7, "hydrostatic_bulk_modulus_GPa": 38.5, "bulk_modulus_bounds_GPa": [38.5, 42.0], "shear_modulus_bounds_GPa": [24.0, 26.4], "universal_anisotropy_index": 0.59, "bulk_over_shear_modulus": 1.6, "young_moduli_along_x_y_z_GPa": [116, 52.4, 55.1], "linear_compressibilities_along_x_y_z_per_TPa": [4.38, 11.2, 10.4], "longitudinal_sound_speed_km_per_s": 5.23, "transverse_sound_speed_km_per_s": 3.05, "mean_sound_speed_km_per_s": 3.39, "debye_temperature_K": 351, "minimum_lattice_thermal_conductivity_W_per_m_K": 0.76}, "structure": {"cell": {"a": 5.936, "b": 10.555, "c": 10.584}, "sites": [["Sr", "4a", 0, 0, 0.25], ["Al", "8l", 0.001, 0.2606, 0], ["S", "8k", 0.25, 0.25, 0.1614], ["S", "8l", 0.2337, 0.911, 0]], "relaxed_in": "r²SCAN", "starting_structure": "a calculated one from the Materials Project"}, "ground_state": {"method": "r²SCAN", "program": "dft", "energy_above_hull_meV_per_atom": 9, "magnetic_order": "none"}, "notes_on_the_results": {"notes": ["The remaining notes are on the crystal's structure and ground state.", "The crystal lies 9 meV per atom above another structure of this formula, one from the Materials Project in space group Fddd."]}, "run_times": {"this_property": ["r²SCAN relaxation in a fixed cell for the elastic constants, 7 runs (14 atoms, 75 k-points): from 7 s (3 steps) to 15 s (5 steps) on 16 vCPUs, summing to 73 s."]}}